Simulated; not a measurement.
{"formula": "CsAuTe", "space_group": "Pmma", "property": "Seebeck coefficient against doping and temperature", "of": {"carriers": "electrons"}, "method": {"name": "Boltzmann equation at a constant relaxation time, on HSE06's bands with spin–orbit coupling, as our own script fitted them to its levels and r²SCAN's", "program": "The DFT code and BoltzTraP2 26.3.1", "known_error": "In our only tests with gaps over 1 eV in r²SCAN, on three oxides and TiCoSb, whose gaps reach 2.2 eV, it fell short of all 14 measured coefficients, typically by a third."}, "notes": ["BoltzTraP2 interpolated the bands from 114 k-points that symmetry leaves distinct, and misses further points near the edges by about 1 meV.", "Each mass is that of one parabolic band with as many electrons and the same conductivity or Seebeck coefficient.", "The values without an axis are for grains of all orientations side by side.", "While one sign of carrier conducts, the coefficient depends on how the relaxation time changes with energy, and not on its length. The second set of values has scattering in proportion to the density of states, which in doped crystals missed measurements by more, nearly always falling short, and sometimes had the wrong sign.", "The highest power factor is sought among the dopings of 10¹⁷ to 10²¹ per cm³ that give the coefficient the carriers' own sign, and leave the Fermi level within 0.5 eV of the gap.", "Doping only moves the Fermi level in the static crystal's bands, which is crude at 10²¹ per cm³. Phonon drag and polarons are left out, and whether the crystal can be so doped or so heated isn't calculated.", "The remaining notes are on the crystal's structure and ground state.", "The gap in r²SCAN+rVV10 is typically 20 to 30% too narrow, by our tests.", "With spin–orbit coupling a gap in r²SCAN+rVV10 is usually too narrow, so it needn't be nearer the real one than the gap without."], "caution": "Some of these results are doubtful; see the notes after them.", "structure": {"cell": {"a": 6.051, "b": 5.32, "c": 7.247}, "sites": [["Cs", "2e", 0.25, 0, 0.2882], ["Au", "2b", 0, 0.5, 0], ["Te", "2f", 0.25, 0.5, 0.7054]], "relaxed_in": "r²SCAN+rVV10", "starting_structure": "a measured one from the Crystallography Open Database"}, "values": {"net_doping_per_cm3": [1e+18, 1e+19, 1e+20, 1e+21], "seebeck_coefficient_microvolt_per_K": {"300 K": [-381, -191, -55, null], "600 K": [-467, -272, -104, null], "900 K": [-519, -322, -142, null]}, "seebeck_coefficient_with_scattering_by_density_of_states_microvolt_per_K": {"300 K": [-336, -154, -33, null], "600 K": [-421, -228, -67, null], "900 K": [-469, -274, -96, null]}, "seebeck_coefficient_by_axis_microvolt_per_K": {"a": {"300 K": [-379, -190, -55, null], "600 K": [-466, -271, -103, null], "900 K": [-518, -322, -142, null]}, "b": {"300 K": [-378, -188, -51, null], "600 K": [-461, -266, -98, null], "900 K": [-511, -315, -134, null]}, "c": {"300 K": [-392, -201, -61, null], "600 K": [-479, -283, -111, null], "900 K": [-530, -333, -149, null]}}, "conductivity_over_relaxation_time_1e18_per_ohm_m_s": {"300 K": [0.088, 0.87, 8.3, null], "600 K": [0.085, 0.85, 8.1, null], "900 K": [0.082, 0.82, 7.8, null]}, "conductivity_over_relaxation_time_by_axis_1e18_per_ohm_m_s": {"a": {"300 K": [0.18, 1.8, 17, null], "600 K": [0.17, 1.7, 16, null], "900 K": [0.17, 1.7, 16, null]}, "b": {"300 K": [0.046, 0.46, 4.0, null], "600 K": [0.043, 0.43, 3.9, null], "900 K": [0.041, 0.4, 3.7, null]}, "c": {"300 K": [0.037, 0.38, 4.2, null], "600 K": [0.04, 0.4, 4.2, null], "900 K": [0.04, 0.4, 4.1, null]}}, "undoped_seebeck_coefficient_microvolt_per_K": {"900 K": -543}, "undoped_seebeck_coefficient_with_scattering_by_density_of_states_microvolt_per_K": {"900 K": -853}, "undoped_seebeck_coefficient_by_axis_microvolt_per_K": {"a": {"900 K": -647}, "b": {"900 K": -122}, "c": {"900 K": -716}}, "undoped_conductivity_over_relaxation_time_1e18_per_ohm_m_s": {"900 K": 0.00019}, "undoped_conductivity_over_relaxation_time_by_axis_1e18_per_ohm_m_s": {"a": {"900 K": 0.00036}, "b": {"900 K": 0.00012}, "c": {"900 K": 8.5e-05}}, "undoped_carriers_of_each_sign_per_cm3": {"900 K": 1800000000000000.0}, "fermi_level_above_the_conduction_band_bottom_eV": {"300 K": [-0.05, 0.02, 0.18, null], "600 K": [-0.15, -0.02, 0.17, null], "900 K": [-0.28, -0.09, 0.15, null]}, "conductivity_mass_in_electron_masses": {"300 K": [0.32, 0.32, 0.34, null], "600 K": [0.33, 0.33, 0.35, null], "900 K": [0.34, 0.34, 0.36, null]}, "seebeck_mass_in_electron_masses": {"300 K": [0.42, 0.41, 0.4, null], "600 K": [0.41, 0.41, 0.4, null], "900 K": [0.41, 0.41, 0.41, null]}, "highest_power_factor_over_relaxation_time_1e10_W_per_m_K2_s": {"300 K": 3.4, "600 K": 9.1, "900 K": 16}, "doping_at_that_power_factor_per_cm3": {"300 K": 2e+19, "600 K": 6e+19, "900 K": 1e+20}, "seebeck_coefficient_at_that_power_factor_microvolt_per_K": {"300 K": -138, "600 K": -140, "900 K": -142}, "gap_of_these_bands_eV": 1.64}, "ground_state": {"method": "r²SCAN+rVV10", "program": "dft", "energy_above_hull_meV_per_atom": 0, "magnetic_order": "none"}, "notes_on_the_results": {"notes": ["The bands are r²SCAN's, corrected by a fit to HSE06's own levels at 55 k-points. Near the edges the fit misses a point that is left out of it by about 2 meV, on average.", "The bands have a gap of 1.64 eV, against a gap of 1.31 eV in r²SCAN with spin–orbit coupling.", "Within 0.3 eV of their bottom, the conduction bands have minima at Γ (one valley).", "The undoped values hang on the gap, and the coefficient above all on the assumption that electrons and holes have the same relaxation time. At 900 K they hold only for a perfect crystal, since a real one's defects can outnumber so few carriers. At 900 K the coefficient can be tens of μV/K off, since the sums count no state over 18 kT from the Fermi level. At 300 and 600 K the gap is too wide for the sums to give them.", "A null Seebeck coefficient at one doping is where the Fermi level would lie over 0.5 eV beyond the gap, which wasn't calculated.", "The remaining notes are on the crystal's structure and ground state.", "Learned potentials relaxed some other structures of this formula and put them higher, and DFT didn't calculate them, so one may still be lower."]}, "run_times": {"this_property": ["r²SCAN single point, 2 runs (6 atoms): 5 s (48 k-points) and 13 s (180 k-points) on 4 vCPUs (Intel Xeon 6975P-C).", "r²SCAN single point with band energies, 2 runs (6 atoms, 48 k-points): 5 s (bands at 4 k-points) and 13 s (bands at 72 k-points) on 4 vCPUs.", "r²SCAN+SOC single point with band energies, 3 runs (6 atoms, 48 k-points): from 12 s (bands at 42 k-points) to 26 s (bands at 76 k-points) on 16 vCPUs (AMD EPYC), summing to 51 s.", "r²SCAN+SOC single point with band energies (6 atoms, 48 k-points, bands at 9 k-points): 15 s on 4 vCPUs (AMD EPYC).", "Gaussian-process model of a hybrid's correction to the bands, 3 runs: 1 s each on 4 vCPUs (Intel Xeon), summing to 3 s.", "HSE06+SOC single point with band energies, 2 runs (6 atoms, 16 k-points, light settings): 53 s (bands at 20 k-points) and 80 s (bands at 26 k-points) on 16 vCPUs (AMD EPYC).", "BoltzTraP2, band interpolation and Boltzmann transport (6 atoms, 6 bands, 114 irreducible k-points): 4 s on 4 vCPUs (Intel Xeon).", "BoltzTraP2, band interpolation and search for valleys (6 atoms, 6 bands, 114 irreducible k-points): 2 s on 4 vCPUs (Intel Xeon).", "Together these used 53 vCPU-minutes."]}}